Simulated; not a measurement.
{"step": "AlF* → Al* + F*", "face": "Rh(100)", "about": "Part of a network of reactions for the thermal atomic layer deposition of Rh on itself. The slab was cut from the crystal at rev-vdW-DF2's lattice (a = 3.811 Å), and is 7.6 Å thick, with its lowest 60% of atoms held. In rev-vdW-DF2 its surface energy is 14% above that of the lowest face that was tried, (111). In rev-vdW-DF2's tests of this slab with Cl, CO and an adatom, a finer k-mesh than the energies' moved an energy of adsorption by up to 0.01 eV (0.6%), a wider cell (where the site was the same) by 0.007 eV (0.4%), and more held layers by 0.02 eV (1.1%), where the percentages are of those energies' mean size.", "method": "Plane-wave PAW DFT in our DFT code. rev-vdW-DF2 made the structures and vibrations, from starts that learned potentials proposed, and r²SCAN+rVV10, optB88-vdW and RPBE are single points on those structures. optB88-vdW is close kin to rev-vdW-DF2, so their agreement shows little, and RPBE has no dispersion, so it binds large fragments too weakly. A star marks what is adsorbed. Each fragment is alone in its cell on a clean face, where a film that grows is crowded and rough. Energies are electronic, with no zero-point energy unless they say so. The slab is Rh80, with its lowest 48 atoms held, in a cell of 1.16 nm² by 25 Å, with a dipole correction. Its k-mesh is 2×2 shifted for structures and 3×3 for energies, which are extrapolated from a Gaussian smearing of 0.2 eV. Each energy had a search for lower electronic states. rev-vdW-DF2's also tested for a magnet, and the other methods have spin only where it found one. Wavenumbers are with the slab held still, so by the reduced mass the stretch of a bond to one of its atoms is too low, by up to about half where that atom is much the lighter. Reactants and products are each at their lowest found, and apart, from runs that aren't among those timed here. Free molecules and solids were relaxed in rev-vdW-DF2 too, in cells and meshes of their own, and each method has one cutoff for them and the slab. Atoms count as bonded within 1.22 times the sum of their covalent radii plus 0.1 Å, and hollows of different stacking aren't told apart.", "search": "The learned potential PET-MAD began 18 scans and 40 guesses with the bonds half made, and refined the lowest, which it also tried at 24 other places. Another learned potential climbed from 32 copies of the lowest tops. DFT tried 2 of the lowest paths, and a lower one may exist. Moves between sites and conformers are taken to be faster than the step. One calculator jumped between all these structures, which is the likely cause of any warning on its trajectory's energy.", "known_errors": ["Against 15 barriers of small molecules on Ru, Rh, Ir and NiAl, derived from measurements (three are those of functionals that match molecular beams, one of them RPBE), the mean absolute error was 0.41 eV (46% of the mean size) in rev-vdW-DF2, 0.50 (55%) in r²SCAN+rVV10, 0.35 (39%) in optB88-vdW and 0.16 (18%) in RPBE. On average rev-vdW-DF2 put the 7 from the gas 0.56 eV (77%) too low, the 5 splittings on the surface 0.29 eV (31%) too low and the 3 recombinations 0.28 eV (22%) too high. In rev-vdW-DF2, 29 differences between them of over 0.2 eV (0.87 on average) were 58% off, and 86% had the right sign. So rev-vdW-DF2 missed our pass mark (0.2 eV and 25%, with differences under 50% off and 85% right in sign). RPBE met it. Trends between faces are barely tested. No measured case had a halogen, a precursor or a large ligand, or was on Mo or a silicide.", "In all 26 whole reactions that were checked against tabulated enthalpies (of metal halides, carbonyls and RuO₄), all four methods put the way from the gaseous precursor to the film too far uphill, by a mean 1.6 to 1.9 eV a molecule (47% to 57% of the mean size). Their spread doesn't show this error, and how it's shared among the steps is unknown.", "A random 162 steps were searched again on PET-MAD alone, about three times as hard and from another seed. In rev-vdW-DF2 its top was over 0.1 eV lower (about 14% of a typical barrier) in 24, and that much higher in 11. Only 10 of the lower ones were converged saddles that lead to the products, and those were at most 0.5 eV lower.", "As a test of the program alone, VASP made r²SCAN+rVV10 single points on the same structures for 1099 steps of smaller fragments without spin. Its barriers differed from our DFT code's by a mean 0.004 eV (0.6% of their mean size), and by at most 0.03."], "outcome": "The top is a saddle that was converged on DFT's forces, with a negative curvature along its mode. DFT relaxations from its two sides gave the structures before and after it. Those could stop at 0.05 eV/Å, so either may be a shelf and no true minimum.", "top_above_the_reactants_eV": {"rev-vdW-DF2": 2.05, "r²SCAN+rVV10": 2.13, "optB88-vdW": 2.06, "RPBE": 2.24, "range": "0.19 eV, 9% of their mean size (0.08 eV without RPBE)"}, "top_above_the_free_molecule_eV": {"rev-vdW-DF2": -1.56, "r²SCAN+rVV10": -2.08, "optB88-vdW": -1.49, "RPBE": -0.97, "range": "1.11 eV, 73% of their mean size (0.59 eV without RPBE)", "signs": "agree"}, "reaction_energy_eV": {"rev-vdW-DF2": 1.65, "r²SCAN+rVV10": 1.6, "optB88-vdW": 1.66, "RPBE": 1.88, "range": "0.28 eV, 16% of their mean size (0.06 eV without RPBE)", "signs": "agree"}, "rates": {"about": "By transition-state theory, at kT/h over the highest in free energy of the top and the two sides, with no tunnelling, diffusion or count of equivalent paths. Where two fragments meet, a constant is per site, and is to be multiplied by both coverages. The adsorbate's atoms vibrate harmonically on a rigid slab, with imaginary modes and those under 50 cm⁻¹ raised to that, which understates the entropy of what is loosely bound.", "°C": [200, 300, 400], "forward": {"rev-vdW-DF2_zero_point_change_to_the_top_eV": -0.03, "rev-vdW-DF2_prefactor_over_the_top_at_300_°C_per_s": "2.6e+12", "log10_rate_constant_per_s": {"rev-vdW-DF2": [-9.2, -5.4, -2.7], "r²SCAN+rVV10": [-10.0, -6.1, -3.3], "optB88-vdW": [-9.2, -5.4, -2.8], "RPBE": [-11.2, -7.1, -4.1], "range": [2.0, 1.7, 1.4], "range_without_RPBE": [0.8, 0.7, 0.6]}}, "backward": {"rev-vdW-DF2_zero_point_change_to_the_top_eV": -0.02, "rev-vdW-DF2_prefactor_over_the_top_at_300_°C_per_s": "6.5e+12", "log10_rate_constant_per_s": {"rev-vdW-DF2": [8.7, 9.4, 10.0], "r²SCAN+rVV10": [7.4, 8.3, 9.0], "optB88-vdW": [8.7, 9.5, 10.0], "RPBE": [9.1, 9.8, 10.3], "range": [1.7, 1.5, 1.3], "range_without_RPBE": [1.3, 1.2, 1.0]}}, "from_the_gas": {"about": "Of an ideal gas that is trapped at every collision, and then either leaves or takes this step, on 15 sites a nm².", "collisions_per_site_and_s_at_10_Pa": [12000.0, 11000.0, 10000.0], "log10_chance_per_collision": {"rev-vdW-DF2": [0.0, 0.0, 0.0], "r²SCAN+rVV10": [0.0, 0.0, 0.0], "optB88-vdW": [0.0, 0.0, 0.0], "RPBE": [0.0, 0.0, 0.0], "range": [0.0, 0.0, 0.0], "range_without_RPBE": [0.0, 0.0, 0.0]}}}, "in_rev-vdW-DF2": {"apart": {"AlF*": "Al to 4 Rh", "Al*": "Al to 4 Rh", "F*": "F to 2 Rh"}, "along_the_path": {"before": {"eV_against_the_top_on_the_structures_mesh": -2.01, "parting_Al1–F2_Å": 1.66, "bonded": "Al to 4 Rh"}, "top": {"eV_against_the_top_on_the_structures_mesh": 0.0, "parting_Al1–F2_Å": 2.56, "bonded": "Al to 4 Rh; F to 1 Rh"}, "after": {"eV_against_the_top_on_the_structures_mesh": -0.27, "parting_Al1–F2_Å": 3.35, "bonded": "Al to 4 Rh; F to 2 Rh"}}, "at_the_top": {"bonds_to_the_slab_Å": {"Al1–Rh(s)": [2.46, 2.47, 2.49, 2.5], "F2–Rh(s)": [2.09]}, "bader_charge_e": 0.73, "bader_charges_e": {"Al1": 1.4, "F2": -0.67}, "work_function_eV": {"clean": 5.37, "with_it": 5.29}, "d_band_centre_of_the_bonded_atoms_when_clean_eV": -1.69, "largest_move_of_a_slab_atom_Å": 0.08, "wavenumbers_cm-1": "204i 83 189 217 266 358", "structure_Å": "Al1 0.00 0.00 1.58; F2 -2.25 1.17 1.89; Rh(s) 1.42 -1.35 0.04; Rh(s) 1.42 1.40 0.05; Rh(s) -1.33 -1.36 0.02; Rh(s) -1.30 1.44 0.05"}}, "notes": ["No barrier was sought between the gas and its adsorbed state."], "run_times": ["a search for a fragment's poses with the learned potential PET-MAD (82 atoms): 111 s on 16 vCPUs (Intel Xeon).", "a search for a step's saddles with the learned potential PET-MAD (82 atoms): 430 s on 16 vCPUs (AMD EPYC).", "rev-vdW-DF2 search for a saddle and its ends in our DFT code, with the learned potential PET-MAD choosing the steps (82 atoms): 812 s on 16 vCPUs (AMD EPYC).", "rev-vdW-DF2 relaxation of a slab in our DFT code (80 atoms): 67 s on 16 vCPUs (Intel Xeon).", "rev-vdW-DF2 single point on a slab in our DFT code, with a search for lower electronic states, 3 runs (80 to 82 atoms): 36 to 509 s each on 16 vCPUs (AMD EPYC).", "r²SCAN+rVV10 single point on a slab in our DFT code, with a search for lower electronic states, 2 runs (80 to 82 atoms): 157 to 246 s each on 16 vCPUs (AMD EPYC).", "optB88-vdW single point on a slab in our DFT code, with a search for lower electronic states, 2 runs (80 to 82 atoms): 106 to 129 s each on 16 vCPUs (Intel Xeon).", "RPBE single point on a slab in our DFT code, with a search for lower electronic states, 2 runs (80 to 82 atoms): 52 to 153 s each on 16 vCPUs (Intel Xeon).", "searches for saddles and their ends with a learned potential, and not DFT (82 atoms): 13 s on one shared H100.", "rev-vdW-DF2 force constants of an adsorbate by finite differences in our DFT code (82 atoms): 401 s on 16 vCPUs (Intel Xeon)."]}